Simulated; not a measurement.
{"formula": "CaV2O6", "space_group": "C2/m", "property": "relaxed structure and ground state", "method": {"name": "optB88-vdW", "program": "VASP 6.6.1", "in_general": "The crystal is relaxed with density functional theory in VASP, a plane-wave PAW code, using optB88-vdW, a nonlocal van der Waals functional, with spin. DFT starts from a learned potential's guess (PET-MAD or PET-OMat) where that lies near the starting structure, and from the starting structure too where the guess goes far. A few collinear magnetic orders are tried wherever a moment survives, and the relaxation keeps the starting symmetry unless such an order lowers it. All this is at 0 K, for perfectly ordered crystals, without zero-point energy, spin–orbit coupling or a Hubbard U. VASP gives the energies, forces and stresses, and our own optimiser moves the atoms and the cell, with the stress corrected for the finite cutoff."}, "values": {"volume_Å3_per_atom": 13.88, "density_g_per_cm3": 3.16, "formation_energy_eV_per_atom": -2.849, "band_gap_eV": 2.71, "least_direct_gap_eV": 2.71, "magnetic_order": "none"}, "structure": {"cell": {"a": 9.898, "b": 3.648, "c": 7.155, "beta": 104.82}, "sites": [["Ca", "2a", 0, 0, 0], ["V", "4i", 0.2276, 0, 0.6681], ["O", "4i", 0.0751, 0, 0.7187], ["O", "4i", 0.2565, 0, 0.4003], ["O", "4i", 0.3533, 0, 0.8784]], "relaxed_in": "optB88-vdW", "starting_structure": "a calculated one from the Materials Project", "before_relaxation": {"space_group": "C2/m", "cell": {"a": 10.053, "b": 3.643, "c": 7.138, "beta": 104.05}, "sites": [["Ca", "2a", 0, 0, 0], ["V", "4i", 0.2327, 0, 0.6695], ["O", "4i", 0.0832, 0, 0.723], ["O", "4i", 0.2498, 0, 0.3978], ["O", "4i", 0.3567, 0, 0.8769]]}}, "notes_on_the_results": {"notes": ["Relaxed CaV₂O₆: space group C2/m, 9 atoms in the primitive cell, 13.88 Å³ per atom, 3.16 g/cm³", "Neighbours: Ca has 6 O (2 at 2.32 and 4 at 2.36 Å) [CaO₆ octahedron, angles 78 to 102°]. V has 5 O (2 at 1.64 to 1.69 and 3 at 1.91 to 2.01 Å, the nearest two 108° apart). O1 has 1 V at 1.64 Å and 1 Ca at 2.32 Å. O2 has 3 V (2 at 1.91 and 1 at 2.01 Å). O3 has 1 V at 1.69 Å and 2 Ca at 2.36 Å. The shortest V–V distance is 3.14 Å, Ca–V 3.60 Å and Ca–Ca 3.65 Å.", "DFT ends in this structure both from the starting structure and from a learned potential's guess.", "Formation energy: −2.849 eV per atom, from fcc Ca (space group Fm-3m), bcc V (space group Im-3m) and O₂ molecules.", "Magnetism: no moments survive from a start with parallel spins.", "Band gap (optB88-vdW): 2.71 eV, direct, at the zone-boundary point k = (1, 0, 0). The conduction bands are as low at the zone-boundary point k = (0.5, 0.5, 0), to within 0.01 eV. Here k is in the reciprocal axes of the conventional cell."]}, "run_times": {"this_calculation": ["VASP, optB88-vdW single point, 3 runs (9 atoms): from 39 s (45 k-points, spin-polarised, light settings) to 1.9 min (192 k-points) on 16 vCPUs, summing to 3.5 min.", "The learned potential PET-OMat, finite-difference Hessian to precondition DFT's relaxation, 3 runs (9 atoms): 9 s each on 4 vCPUs, summing to 27 s.", "VASP, optB88-vdW relaxation, 3 runs (9 atoms): from 98 s (30 k-points, 4 steps) to 4.3 min (36 k-points, 10 steps) on 16 vCPUs (Intel Xeon), summing to 7.8 min.", "VASP, optB88-vdW single point with band energies (9 atoms, 100 k-points, bands at 167 k-points): 2.5 min on 16 vCPUs (Intel Xeon).", "Together these used 3.7 vCPU-hours."]}}